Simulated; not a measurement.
{"formula": "C8H16Au2N8Ni", "space_group": "C2/m", "property": "Mössbauer parameters", "of": {"nucleus": "197Au"}, "method": {"name": "r²SCAN+rVV10", "program": "dft", "known_error": "Those of linear gold(I) were 11 to 38% too small, and those of square-planar gold(III) up to 1.9 mm/s off, most of all where the measured one is near zero. These runs use the DFT code's usual PAW data, as the ground state did."}, "notes": ["The hyperfine field rests on the calculated magnetic order, leaves out its orbital and dipolar parts, which can be as large, and isn't given as a value. It has hardly been tested at this nucleus, and may be several times off.", "Spin–orbit coupling is left out, which can move the gradients at and beside Au. In our tests it moved some heavy elements' by next to nothing, and Bi's in Bi₂Se₃ by over half.", "The gradients are those of the magnetic state, whose order, uneven filling of the orbitals or slight distortion can give a site a gradient or an asymmetry that the structure's symmetry forbids.", "The line was fitted to shifts from −1.47 to +2.45 mm/s, so one outside that range may be further off.", "The remaining notes are on the crystal's structure and ground state.", "Without a U, the gap in r²SCAN+rVV10 of a compound with moments on an open d shell can be several times too narrow.", "r²SCAN+rVV10 can choose the wrong magnetic order, or give one to a crystal that really has none."], "caution": "The crystal's structure or ground state is in some doubt; see the notes after the results.", "structure": {"cell": {"a": 10.17, "b": 12.93, "c": 6.276, "beta": 120.55}, "sites": [["Ni", "2a", 0, 0, 0], ["Au", "2b", 0, 0.5, 0], ["Au", "2d", 0, 0.5, 0.5], ["C", "4h", 0, 0.3468, 0.5], ["C", "4i", 0.2837, 0, 0.9146], ["C", "8j", 0.085, 0.2152, 0.0926], ["N", "4h", 0, 0.2569, 0.5], ["N", "4i", 0.1627, 0, 0.8912], ["N", "8j", 0.1197, 0.121, 0.2443], ["H", "8j", 0.0842, 0.1322, 0.3681], ["H", "8j", 0.1188, 0.2856, 0.2045], ["H", "8j", 0.1479, 0.2115, -0.0056], ["H", "8j", 0.2344, 0.1093, 0.3431]], "relaxed_in": "r²SCAN+rVV10", "starting_structure": "a measured one from the Crystallography Open Database"}, "values": {"sites": {"Au1": {"isomer_shift_mm_per_s": null, "quadrupole_splitting_mm_per_s": -8.99, "Vzz_1e21_V_per_m2": -84.4, "asymmetry": 0.16, "Vzz_axis": "towards a neighbouring C", "contact_hyperfine_field_T": null}, "Au2": {"isomer_shift_mm_per_s": null, "quadrupole_splitting_mm_per_s": -9.42, "Vzz_1e21_V_per_m2": -87.6, "asymmetry": 0.28, "Vzz_axis": "along b (towards a neighbouring C)", "contact_hyperfine_field_T": null}}}, "ground_state": {"method": "r²SCAN+rVV10", "program": "dft", "energy_above_hull_meV_per_atom": 154, "magnetic_order": "ferromagnetic", "kind_of_order_is_decided_in_this_method": false}, "notes_on_the_results": {"notes": ["The parameters are for atoms at rest. Velocities are for the γ ray of 77.3 keV. The splitting has the sign of eQVzz, for the ground level's tabulated quadrupole moment Q of +547 mb (Stone, IAEA, INDC(NDS)-0833, 2021). A site's number counts its element's sites in the structure's order.", "At Au1 the isomer shift comes out as +3.99 mm/s.", "At Au1 the calculation gives a contact hyperfine field of +11.4 T, counted as positive along the crystal's net spin moment.", "At Au2 the isomer shift comes out as +4.25 mm/s.", "At Au2 the calculation gives a contact hyperfine field of +1.0 T, counted as positive along the crystal's net spin moment.", "By Löwdin's projections in the DFT code, Au1's d orbitals hold 9.50 electrons, and dxy + dx²−y² − (dxz + dyz)/2 − dz² is +0.38, with z along the axis of Vzz; Au2's d orbitals hold 9.50 electrons, and dxy + dx²−y² − (dxz + dyz)/2 − dz² is +0.37, with z along the axis of Vzz. These counts move charge from anions to cations, so they compare only between sites with like neighbours, and to about 0.03 electron. A positive imbalance makes Vzz more positive, but uneven p orbitals, which aren't counted, often outweigh it.", "The isomer shift is against a source in Pt, from the density at the nucleus by a straight line that is fitted to the measured shifts of 12 sites. It misses those by nearly a fifth of their range, so the shift isn't given as a value.", "The remaining notes are on the crystal's structure and ground state.", "Its volume ends 7% smaller than in the measured structure from which it began. The calculation leaves out thermal and zero-point expansion.", "The magnetic order is undecided, since the lowest states are too close to rank with confidence."]}, "run_times": {"this_property": ["r²SCAN+rVV10 single point with electric field gradients (35 atoms, 128 k-points, spin-polarised): 3.1 min on 4 vCPUs (Intel Xeon).", "r²SCAN+rVV10 single point (35 atoms, 128 k-points, spin-polarised): 54 s on 16 vCPUs (AMD EPYC).", "Together these used 27 vCPU-minutes."]}}